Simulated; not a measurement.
{"formula": "Ba7Zr(BO3)6", "space_group": "R-3", "property": "point defect", "of": {"defect": "Zr on Ba's site", "site": ["Ba", "3a", 0, 0, 0]}, "method": {"name": "HSE06 supercell at one k-point, with the atoms held where r²SCAN left them after a search in PBEsol, and corrected for its size", "program": "VASP 6.6.1, with our DFT code for the band gap and the permittivities, and pydefect 0.10.1 for the correction"}, "notes": ["Charges from +2 to 0 were calculated, in a supercell of 64 atoms whose images lie 10.0 Å apart. There, at one mean-value k-point, away from Γ, VASP relaxed twelve defect structures with PBEsol, and then, with r²SCAN, the best at each charge that the defect held. A relaxation stops, often at its first step in the second functional, once it is predicted to gain under 4 meV more in the first or 8 meV in the second, and that gain is counted. One that runs out of steps may have up to 50 meV left. The size correction (after Kumagai and Oba) uses a static permittivity of 12.1 to 12.5 by axis. Of two sites it is on the one that is lowest at a charge of +2, by 1.19 eV in PBEsol. Its other charges were started only there, and on another site its levels may differ.", "Each charge's spin was chosen at a k-point that splits degenerate levels, and in PBEsol unless another came close there, so a higher one may be the true one. Only the nearest neighbours are listed, so longer bonds may be left out.", "The remaining notes are on the crystal's structure and ground state.", "The gap in r²SCAN is typically 20 to 30% too narrow, by our tests."], "caution": "Some of these results are doubtful; see the notes after them.", "structure": {"cell": {"a": 13.146, "c": 9.697}, "sites": [["Ba", "3a", 0, 0, 0], ["Ba", "18f", 0.0396, 0.4667, 0.309], ["Zr", "3b", 0, 0, 0.5], ["B", "18f", 0.0583, 0.1952, 0.248], ["O", "18f", -0.0032, 0.7459, 0.7961], ["O", "18f", 0.0382, 0.1495, 0.3839], ["O", "18f", 0.0443, 0.8656, 0.1677]], "relaxed_in": "r²SCAN", "starting_structure": "a guess, made by putting other elements into another crystal's structure, and relaxing or resizing it with learned potentials"}, "values": {"host_band_gap_eV": 5.74, "stable_charges": [2, 1, 0], "further_charges_may_be_stable": true, "transition_levels": [{"charges": "+2/+1", "above_valence_band_eV": 4.84, "below_conduction_band_eV": 0.9}, {"charges": "+1/0", "above_valence_band_eV": null, "below_conduction_band_eV": null}]}, "ground_state": {"method": "r²SCAN", "program": "our DFT code", "energy_above_hull_meV_per_atom": 0, "magnetic_order": "none"}, "notes_on_the_results": {"notes": ["VASP then ran HSE06 on three of the defect's structures and on the perfect cell, with the atoms held. Those are the states that were stable in r²SCAN or might become so, with any other spin that lay lowest in PBEsol but that neither of the two could hold, and the hybrid hasn't tested any other charge. The valence-band top is the perfect cell's highest level, moved by r²SCAN's step from its k-point to the true top, and the gap of 5.7 eV is HSE06's by our DFT code.", "A carrier that is widely spread in r²SCAN isn't shown to be localised in the hybrid. In so small a cell its exchange with itself and the size correction then make its level too deep, so that isn't settled.", "As the Fermi level rises through the gap, the defect's charge goes from +2 to +1, then 0. (+2/+1) lies 4.84 eV above the valence-band top and 0.90 eV below the conduction-band bottom. (+1/0) isn't settled, and came out 5.35 eV above the valence-band top and 0.39 eV below the conduction-band bottom. No negative state was found to be stable in the gap.", "Counting from the valence-band top, the study from r²SCAN's energies, in the same gap, has (+2/+1) at 4.18 eV; (+1/0) not settled. That study's energy at a charge of +1 isn't plain r²SCAN's, whose self-interaction tends to spread a carrier. The trapped electron's energy is taken from its orbital, as calculated in the same structure without that carrier. Not all of that study's levels are settled.", "At a charge of +2, it has 6 O at 2.13 Å, where Ba had 6 O at 2.67 Å. At a charge of +1, with one unpaired electron and 92% of the atoms' spin on one Zr, it has 6 O at 2.17 to 2.30 Å, where Ba had 6 O at 2.67 Å. At a charge of 0, it has 6 O at 2.00 to 2.24 Å, where Ba had 6 O at 2.67 Å.", "With self-interaction taken out, the study in r²SCAN traps an electron 1.56 eV from the conduction-band bottom, at a charge of +1. Methods can differ by half an eV or more on such a carrier, even on one structure.", "Where Zr has a partly filled d or f shell, its levels are less sure, since its structures and spins come from semilocal functionals, and a hybrid too can misplace such a shell. No run was made at a negative charge, since the search stops where PBEsol shows no level of the defect's own for more electrons, so such a state isn't ruled out.", "HSE06 often makes so wide a gap too narrow, by a few tenths of an eV or, in the widest, by over 2 eV, so levels may lie further from one edge or both than is given, and one just inside the true gap may be missed."], "on_the_method": {"known_error": "This sort of defect wasn't checked systematically, but donors' levels deeper than 0.1 eV were 0.3 eV from measured ones on average, and anion vacancies' 0.5 eV."}}, "run_times": {"this_property": ["Our DFT code, r²SCAN single point (32 atoms, 3×3×3 k-mesh): 19 s on 4 vCPUs (Intel Xeon).", "Our DFT code, HSE06 single point with band energies (32 atoms, 3×3×3 k-mesh, bands at 1 k-point): 2.6 min on 16 vCPUs (AMD EPYC).", "Our DFT code, r²SCAN single point with band energies (32 atoms, 54 k-points, bands at 4 k-points): 10 s on 16 vCPUs (AMD EPYC).", "Our DFT code, r²SCAN DFPT Γ-point phonons, permittivity and Born charges with their ground state (32 atoms, 3×3×3 k-mesh, further k-points of its own for the field's response): 58 s on 16 vCPUs (AMD EPYC).", "pydefect, finite-size charge corrections, 15 runs: 2 to 6 s each on 4 vCPUs (AMD EPYC), summing to 46 s.", "Its runs, timed or not, include those on the perfect crystal, and the semilocal search for the defect's structures."]}}